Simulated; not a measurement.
{"formula": "Cu6SnGe", "space_group": "P-6m2", "property": "orbital make-up of the electronic states", "method": {"name": "r²SCAN, with Löwdin's projections of the states", "program": "our DFT code", "known_error": "In our tests on 61 crystals, our DFT code and VASP agreed within 0.05 eV on a centre and 1 point on a share nine times in ten, but another choice of orbitals often changes a share by 10 to 60% of itself, and typically moves a centre by 0.1 eV, or by 0.3 for an early metal's d and 0.7 for a metal's p."}, "notes": ["Our DFT code projects the states on free atoms' orbitals, made orthogonal by Löwdin's method, and our own script averages over energy, so counts and shares are approximate.", "A shell's centre is the mean energy of the middle 80% of its filled states, over all its element's atoms, and its marks are the means around their 10% and 90% points. Its count includes its share of the bonds, so a formally empty shell has one too.", "Energies are from the Fermi level, and states are counted down to −12 eV, or −17 for Sn 5s, Sn 5p, Ge 4s and Ge 4p. A shell may have gaps between its marks, so its centre is a mean and needn't be a level. Weight in a distant band can pull a mark far out, and the centre too.", "Densities of states are of both spins, and are converged to about 5%, except beside narrow peaks and in dips. Those at the Fermi level are averaged over about 0.1 eV, so beside a steep edge they take in its tail.", "The rest of the states lies in shells that aren't named, such as most elements' outer s, or in no orbital, as between the atoms. Most metals' empty p shells aren't projected on, so their neighbours' counts and shares take in part of that weight.", "These states are calculated without spin–orbit coupling, which would split Sn 5p.", "The remaining notes are on the crystal's structure and ground state.", "r²SCAN puts grey tin, the reference for Sn, about 0.1 eV per atom too far below white tin, the metal (against the real difference in Mehl et al., arXiv:2010.07168). So a metal's formation energy can be about 0.1 eV too high for each Sn atom, as our fit to measured intermetallics also finds, with a wide scatter. That changes its energy above the hull only where elemental Sn is a competing phase."], "structure": {"cell": {"a": 5.383, "c": 4.224}, "sites": [["Cu", "3j", 0.5025, 0.4975, 0], ["Cu", "3k", 0.8235, 0.1765, 0.5], ["Sn", "1a", 0, 0, 0], ["Ge", "1d", "1/3", "2/3", 0.5]], "relaxed_in": "r²SCAN", "starting_structure": "a calculated one from the Alexandria database"}, "values": {"filled_shells": {"Cu 3d": {"electrons_per_atom": 9.8, "centre_eV": -3.36, "lower_mark_eV": -4.7, "upper_mark_eV": -2.2}, "Sn 5s": {"electrons_per_atom": 1.5, "centre_eV": -8.3, "lower_mark_eV": -10.8, "upper_mark_eV": -1.9}, "Sn 5p": {"electrons_per_atom": 3.4, "centre_eV": -4.12, "lower_mark_eV": -7.3, "upper_mark_eV": -0.7}, "Ge 4s": {"electrons_per_atom": 1.6, "centre_eV": -8.85, "lower_mark_eV": -11.3, "upper_mark_eV": -1.9}, "Ge 4p": {"electrons_per_atom": 3.4, "centre_eV": -4.01, "lower_mark_eV": -7.2, "upper_mark_eV": -0.7}}, "states_at_the_fermi_level_per_eV_per_atom": 0.25, "mean_states_per_eV_per_atom_in_ranges_from_the_fermi_level": {"−1.5 to 0 eV": 0.37, "−0.3 to 0 eV": 0.28, "0 to 0.3 eV": 0.25, "0 to 1.5 eV": 0.21}, "shares_at_the_fermi_level_percent": {"Cu 3d": 27, "Sn 5p": 22, "Ge 4p": 21, "Ge 4s": 3, "Sn 5s": 3, "the rest": 25}, "states_at_the_fermi_level_per_eV_per_atom_of_its_element": {"Cu 3d": 0.089, "Sn 5s": 0.05, "Sn 5p": 0.43, "Ge 4s": 0.06, "Ge 4p": 0.42}}, "ground_state": {"method": "r²SCAN", "program": "our DFT code", "energy_above_hull_meV_per_atom": 43, "magnetic_order": "none"}, "notes_on_the_results": {"notes": ["Within 1.5 eV of the Fermi level the density of states, per eV and atom and averaged over about 0.1 eV, is highest (0.54) at the lower end of that range. Within 1.5 eV of the Fermi level it is lowest (0.17) at +1.10 eV.", "The remaining notes are on the crystal's structure and ground state.", "Another structure of this formula, one from the Materials Project in space group Pmm2, lies 7 meV per atom below the crystal."]}, "run_times": {"this_property": ["Our DFT code, r²SCAN single point with density of states (8 atoms, 576 k-points, 3,136-point k-mesh for the density of states): 2.1 min on 4 vCPUs (Intel Xeon)."]}}